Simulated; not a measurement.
{"formula": "CuHgSeBr", "space_group": "Pmma", "property": "point defect", "of": {"defect": "Hg vacancy", "site": ["Hg", "2f", 0.25, 0.5, 0.7152]}, "method": {"name": "HSE06 supercell at one k-point, with the atoms held where r²SCAN+rVV10 left them after a search in PBEsol, and corrected for its size", "program": "VASP 6.6.1, with our DFT code for the band gap and the permittivities, and pydefect 0.10.1 for the correction", "known_error": "This sort of defect wasn't checked systematically, but donors' levels deeper than 0.1 eV were 0.3 eV from measured ones on average, and anion vacancies' 0.5 eV; it binds localised holes less deeply than our study in r²SCAN, by up to 2 eV in the widest gaps."}, "notes": ["Charges from +2 to −2 were calculated, in a supercell of 48 atoms whose images lie 9.6 Å apart. There, at one mean-value k-point, away from Γ, VASP relaxed 24 defect structures with PBEsol, and then, with r²SCAN+rVV10, the best at each charge that the defect held. A relaxation stops, often at its first step in the second functional, once it is predicted to gain under 4 meV more in the first or 8 meV in the second, and that gain is counted. One that runs out of steps may have up to 50 meV left. The size correction (after Kumagai and Oba) uses a static permittivity of 9.1 to 13.5 by axis. Of two sites it is on the one that is lowest at a charge of −2, by 0.33 eV in PBEsol. Its other charges were started only there, and on another site its levels may differ.", "VASP then ran HSE06 on four of the defect's structures and on the perfect cell, with the atoms held. Those are the states that were stable in r²SCAN or might become so, and the hybrid hasn't tested any other charge. The valence-band top is the perfect cell's highest level, moved by r²SCAN's step from its k-point to the true top, and the gap of 1.8 eV is HSE06's by our DFT code. These values leave out spin–orbit coupling, which hardly changes the ground state's gap.", "At a charge of 0 or above, the vacancy's holes can bond the anions around it in many ways. So further starting structures brought those anions together, or moved one towards the empty site. The most promising new structures, if any, were also relaxed in r²SCAN+rVV10, and count where it finds them clearly lower. A still lower one isn't ruled out.", "Only the nearest neighbours are listed, so longer bonds may be left out.", "The remaining notes are on the crystal's structure and ground state.", "r²SCAN binds monovalent Cu in halides too weakly against divalent Cu and the metal, by 0.3 to 0.5 eV for each Cu atom in our tests against measurement. So it makes the real CuCl, CuBr and CuI unstable, and halides with less Cu too stable.", "r²SCAN+rVV10 puts Cu's and Ag's filled d levels too high, so such a compound's gap is typically 0.6 to 1.1 eV too narrow, and can close."], "caution": "Some of these results are doubtful; see the notes after them.", "values": {"host_band_gap_eV": 1.82, "stable_charges": [0, -1, -2], "further_charges_may_be_stable": true, "transition_levels": [{"charges": "0/-1", "above_valence_band_eV": 0.13, "below_conduction_band_eV": 1.68}, {"charges": "-1/-2", "above_valence_band_eV": null, "below_conduction_band_eV": null}]}, "structure": {"cell": {"a": 9.883, "b": 4.264, "c": 9.631}, "sites": [["Cu", "4i", 0.1109, 0, 0.279], ["Hg", "2b", 0, 0.5, 0], ["Hg", "2f", 0.25, 0.5, 0.7152], ["Se", "4j", -0.004, 0.5, 0.7399], ["Br", "2e", 0.25, 0, 0.0486], ["Br", "2e", 0.25, 0, 0.4878]], "relaxed_in": "r²SCAN+rVV10", "starting_structure": "a measured one from the Crystallography Open Database"}, "ground_state": {"method": "r²SCAN+rVV10", "program": "our DFT code", "energy_above_hull_meV_per_atom": 23, "magnetic_order": "none"}, "notes_on_the_results": {"notes": ["A hybrid can put a charge's structures and spins in another order than r²SCAN+rVV10 does, and tends to favour bonds between anions. So any other one that r²SCAN+rVV10 had relaxed was to be repeated too, if by r²SCAN+rVV10's differences of energy it would come within 0.2 eV of being stable in HSE06, within 0.5 eV at a charge that HSE06 hadn't yet run, or within 0.8 eV where it has more such bonds than r²SCAN+rVV10's choice. That added one run, at a charge of 0, but that changes none of the stable states. One further state at a charge of +1 was left out, since r²SCAN+rVV10 holds its carriers only loosely. It may be stable all the same.", "As the Fermi level rises through the gap, the defect's charge goes from 0 to −1, then −2. (0/−1) lies 0.13 eV above the valence-band top and 1.68 eV below the conduction-band bottom. No positive state was found to be stable in the gap.", "At a charge of −2, its 2 nearest Se (at first 2.52 Å away) move about 0.3 Å inwards, and its 2 nearest Br (at first 3.06 Å away) move about 0.15 Å inwards. At a charge of −1, with one unpaired electron and 74% of the atoms' spin on two Se and three Cu, its 2 nearest Se (at first 2.52 Å away) move about 0.3 Å inwards, and its 2 nearest Br (at first 3.06 Å away) move about 0.15 Å inwards. At a charge of 0, one Se atom nearby moves 2.0 Å towards the site, and then has 1 Se at 2.50 Å and 1 Hg at 2.51 Å.", "The study in r²SCAN has these doubts, which the hybrid hasn't tested. With the Fermi level at the valence-band top, Cu on Hg's site and a distant vacancy of Cu together cost 1.0 eV less, so there this vacancy may turn into such a pair.", "Separate calculations, on this crystal or similar ones, suggest that, at a charge of 0, −1 or −2, the vacancy may have a lower structure than this search found, in which an atom of another element has left its own site for the empty one. So the values that this is estimated to change most aren't given, and others may be off by some tenths of an eV. The other values and notes are for the structures that were found, which may persist behind a barrier that wasn't calculated."]}, "run_times": {"this_property": ["Our DFT code, r²SCAN single point, 2 runs (16 atoms): 16 s (24 k-points) and 31 s (108 k-points) on 4 vCPUs (AMD EPYC).", "Our DFT code, r²SCAN single point with band energies (16 atoms, 72 k-points, bands at 81 k-points): 34 s on 16 vCPUs (AMD EPYC).", "Our DFT code, r²SCAN single point with band energies (16 atoms, 72 k-points, bands at 4 k-points): 26 s on 4 vCPUs (AMD EPYC).", "Our DFT code, HSE06 single point with band energies (16 atoms, 63 k-points, bands at 2 k-points): 2.1 min on 32 vCPUs (AMD EPYC).", "Our DFT code, r²SCAN single point with band energies (16 atoms, 63 k-points, bands at 4 k-points): 15 s on 4 vCPUs (AMD EPYC).", "Our DFT code, r²SCAN DFPT Γ-point phonons, permittivity and Born charges with their ground state (16 atoms, 72 k-points, further k-points of its own for the field's response): 3.1 min on 16 vCPUs (AMD EPYC).", "pydefect, finite-size charge corrections, 29 runs: 2 to 5 s each on 4 vCPUs (AMD EPYC), summing to 71 s.", "Its runs, timed or not, include those on the perfect crystal, and the semilocal search for the defect's structures."]}}